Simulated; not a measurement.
{"formula": "CsSBr2", "space_group": "C2", "property": "spin–orbit splittings at the band edges", "method": {"name": "r²SCAN with spin–orbit coupling", "program": "dft", "known_error": "In our tests on 11 semiconductors with no atom heavier than tellurium, r²SCAN's split-off energies were typically 5% under the measured ones (in Carrier and Wei, arXiv:cond-mat/0403409), while its gaps are usually too narrow, and its spin splittings have had only one test against measurement (Sakano et al., arXiv:1205.3005)."}, "notes": ["The bands, and so the gap, were made self-consistent with spin–orbit coupling, with no atom moved.", "Coordinates of k are in the reciprocal axes of the conventional cell.", "The remaining notes are on the crystal's structure and ground state.", "The gap of a halide in r²SCAN+rVV10 is typically 25 to 35% too narrow, by our tests."], "values": {"r²SCAN_gap_without_the_coupling_eV": 2.23, "r²SCAN_gap_with_the_coupling_eV": 2.18, "valence_top_at": "near k = (0.04, 0, 0.48)", "conduction_bottom_at": "near k = (0.08, 0, −0.42)", "valence_spin_splitting_meV": 13, "valence_spin_splitting_coefficient_α_eV_Å": 0.22, "conduction_spin_splitting_meV": 21, "conduction_spin_splitting_coefficient_α_eV_Å": 0.13}, "structure": {"cell": {"a": 7.05, "b": 7.218, "c": 13.173, "beta": 91.2}, "sites": [["Cs", "4c", 0.2409, 0, 0.3517], ["S", "4c", 0.1302, 0.6514, 0.978], ["Br", "4c", 0.1681, 0.8492, 0.8416], ["Br", "4c", 0.2422, 0.5095, 0.3775]], "relaxed_in": "r²SCAN+rVV10", "starting_structure": "a calculated one from the Alexandria database"}, "ground_state": {"method": "r²SCAN+rVV10", "program": "dft", "energy_above_hull_meV_per_atom": 67, "magnetic_order": "none"}, "notes_on_the_results": {"notes": ["Without the coupling, neither edge is a threefold level that lies clear of the other bands, so no split-off energy is given.", "Spins at the valence edge: the band's two branches lie 13 meV apart. The edge lies 0.038 Å⁻¹ from the zone-boundary point k = (0, 0, 0.5), where time reversal makes them meet, and 2.9 meV higher than the band there. Near that point they part by 2αk, with a linear coefficient α of 0.22 eV Å along [3 0 −2] and next to nothing across it. The spins keep mostly to one axis, roughly along [3 0 1]. Their component along it makes up 98% of their squared length, with each direction of k weighted by its splitting squared. Rashba's pattern makes up 58% of the spins' squared length, with the same weights.", "Spins at the conduction edge: the band's two branches lie 21 meV apart. The edge lies 0.085 Å⁻¹ from the zone-boundary point k = (0, 0, 0.5), where time reversal makes them meet, and 5.4 meV lower than the band there. Near that point they part by 2αk, with a linear coefficient α of 0.13 eV Å along [3 0 1], 0.07 along [0 1 0], and next to nothing at right angles to both. The spins turn the opposite way to k as k goes round the point, in Dresselhaus's pattern. Their component along any one axis makes up at most 74% of their squared length, with each direction of k weighted by its splitting squared. Rashba's pattern makes up 14% of the spins' squared length, with the same weights.", "The remaining notes are on the crystal's structure and ground state.", "The crystal's relaxation began in space group P1 with 8 atoms in the primitive cell, and ended within 0.03 Å of the higher symmetry of space group C2."]}, "run_times": {"this_property": ["r²SCAN single point (8 atoms, 32 k-points): 14 s on 4 vCPUs (Intel Xeon).", "r²SCAN single point (8 atoms, 120 k-points): 14 s on 16 vCPUs (Intel Xeon).", "r²SCAN single point with band energies (8 atoms, 32 k-points, bands at 102 k-points): 6 s on 16 vCPUs (AMD EPYC).", "r²SCAN single point with band energies (8 atoms, 32 k-points, bands at 7 k-points): 15 s on 4 vCPUs (Intel Xeon).", "r²SCAN+SOC single point with band energies (8 atoms, 32 k-points, with a search for the band edges over many further k-points): 21 s on 16 vCPUs (AMD EPYC).", "Together these used 13 vCPU-minutes."]}}